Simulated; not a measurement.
{"formula": "CaCu2GaF8", "space_group": "C2/m", "property": "Bader charges", "method": {"name": "r²SCAN+U (U = 3 eV on Cu), with Bader's analysis of the density", "program": "our DFT code", "known_error": "In our tests on over 100 crystals, our DFT code's and VASP's mean charges of an element differed by 0.01 e in the median, and by about 0.3 e at most, in perchlorates, where our DFT code's match a calculation with all the electrons."}, "notes": ["A Bader charge is not an oxidation state: in a salt it's usually smaller, and in an alloy it also counts how the atoms share the space.", "Our own script averages the atoms' charges, and gives any maximum of the density on a bond between two like atoms of a non-metal or metalloid to those atoms.", "Electrons between the atoms, as in an electride, count as an atom's unless the density has a maximum there.", "The remaining notes are on the crystal's structure and ground state.", "r²SCAN+U can choose the wrong magnetic order, or give one to a crystal that really has none."], "caution": "The crystal's structure or ground state is in some doubt; see the notes after the results.", "values": {"mean_charges_e": {"Ca": 1.7, "Cu": 1.16, "Ga": 2.2, "F": -0.78}, "mean_basin_volumes_Å3": {"Ca": 12.0, "Cu": 10.9, "Ga": 6.5, "F": 14.1}}, "structure": {"cell": {"a": 6.861, "b": 6.773, "c": 6.601, "beta": 94.68}, "sites": [["Ca", "2a", 0, 0, 0], ["Cu", "4i", 0.4838, 0, 0.743], ["Ga", "2c", 0, 0, 0.5], ["F", "4i", 0.2777, 0, 0.5145], ["F", "4i", 0.3194, 0, 0.0241], ["F", "8j", 0.0049, 0.1896, 0.7129]], "relaxed_in": "r²SCAN+U (U = 3 eV on Cu)", "starting_structure": "a calculated one from the Alexandria database"}, "ground_state": {"method": "r²SCAN+U", "program": "our DFT code", "energy_above_hull_meV_per_atom": 87, "magnetic_order": "ferromagnetic", "kind_of_order_is_decided_in_this_method": false}, "notes_on_the_results": {"notes": ["The remaining notes are on the crystal's structure and ground state.", "The lowest calculated mixture of competing phases rests on the fitted energy of Cu, with which that metal's compounds are usually off by 0.1 eV for each of its atoms, and seldom by over 0.3. Alloys and other metal-rich compounds of Cu are left out in r²SCAN+U, and one of them might lower the mixture.", "The magnetic order is undecided, since the lowest states are too close to rank with confidence.", "The ground state's Fermi level lies about 0.2 eV above a gap of about 1.7 eV, with 1 electron between them for every 12 atoms, and about 0.2 eV below a gap of about 1.6 eV, with 1 hole between them for every 12 atoms.", "The crystal comes out as a metal with its U, which suits insulators: a U favours moments, and an order of charges or orbitals that would open a gap can be missed."]}, "run_times": {"this_property": ["Our DFT code, r²SCAN+U single point with Bader charges (12 atoms, 600 k-points, spin-polarised): 63 s on 16 vCPUs (AMD EPYC)."]}}